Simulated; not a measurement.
{"formula": "ZnMoN2", "space_group": "P6_3mc", "property": "surface energy and work function", "of": {"face": "(0 0 0 1)", "terminations": ["Zn, with N at 1.28 Å beneath it as cut", "N, with Mo at 1.21 Å beneath it as cut"]}, "method": {"name": "r²SCAN on a slab", "program": "dft", "known_error": "In our r²SCAN tests, work functions were 0.2 eV too low on average and up to 0.7 (37 faces of 16 crystals), and five elements' mean surface energies within 21% of measurement; compounds' are untested."}, "notes": ["The surface stress is rough: in our test on one face of a metal, it went from 0.8 to 1.9 N/m with the mesh and the thickness.", "The cut breaks 13.6 Zn–N (1.88 Å) bonds per nm², for the two new faces together.", "The slab's two sides differ, so its energy and stress are their means, and any pair of numbers is in the order of the terminations.", "The slab is bare and stoichiometric. A learned potential (PET-OMat) chose its cut and starting positions, from which r²SCAN relaxed it, with its middle held. A reconstruction may have been missed, and no other thickness was tried."], "caution": "The crystal's structure or ground state is in some doubt; see the notes after the results.", "values": {"mean_surface_energy_J_per_m2": 2.26, "work_function_eV": [4.84, 7.05], "mean_tensile_surface_stress_averaged_over_directions_N_per_m": 1.1, "outer_atoms_move_out_from_slab_middle_A": [{"Zn": 0.1}, {"N": -0.08}]}, "structure": {"cell": {"a": 2.915, "c": 11.409}, "sites": [["Zn", "2b", "1/3", "2/3", 0], ["Mo", "2b", "1/3", "2/3", 0.2294], ["N", "2b", "1/3", "2/3", 0.6125], ["N", "2b", "1/3", "2/3", 0.8355]], "relaxed_in": "r²SCAN", "starting_structure": "a calculated one from the Materials Project", "slab": {"atoms": 8, "thickness_A": 11.4, "surface_cell": {"a": 2.92, "b": 2.92, "gamma": 120.0}}}, "ground_state": {"method": "r²SCAN", "program": "dft", "energy_above_hull_meV_per_atom": 8, "magnetic_order": "none"}, "notes_on_the_results": {"notes": ["Another cut of this face gives 2.19 J/m², as the mean of its two sides.", "The remaining notes are on the crystal's structure and ground state.", "In r²SCAN, a gap as narrow as this crystal's is often half the real one, or less."]}, "run_times": {"this_property": ["The learned potential PET-OMat, first guess at the structure, which DFT may not use (8 atoms): 9 s on 4 vCPUs (AMD EPYC).", "The learned potential PET-OMat, screening and relaxations of candidate slabs, 3 runs (at most 128 atoms): from 74 s (1 face) to 9.7 min (14 faces) on 16 vCPUs (AMD EPYC), summing to 13 min.", "r²SCAN relaxation in a fixed cell, 2 runs (8 atoms, 169 k-points, cell with vacuum): 14 s (5 steps) and 14 s (4 steps) on 4 vCPUs (AMD EPYC).", "r²SCAN relaxation in a fixed cell, 3 runs (40 atoms, 52 k-points, cell with vacuum, 6 steps): 58 s to 2.8 min each on 16 vCPUs (AMD EPYC), summing to 5.4 min.", "r²SCAN single point, 5 runs (8 atoms): from 14 s (361 k-points, cell with vacuum) to 89 s (2,565 k-points) on 4 vCPUs (AMD EPYC), summing to 3.1 min.", "r²SCAN single point, 3 runs (40 atoms, 95 k-points, cell with vacuum): 65 to 91 s each on 16 vCPUs (AMD EPYC), summing to 4.0 min.", "Together these used 6.2 vCPU-hours.", "These runs were for 5 cuts of its faces together."]}}